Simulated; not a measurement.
{"formula": "AgScGeS3", "space_group": "Cmcm", "property": "large polarons", "method": {"name": "r²SCAN, by Fröhlich's model and Feynman's solution of it, from the band masses, the Born charges and the vibrations at Γ", "program": "dft", "known_error": "In our tests on six simple semiconductors and halides, the electrons' coupling lay within 20% of the value that follows from measurements in five (listed by Devreese, arXiv:cond-mat/0004497) and was half of it in CuCl (whose measured phonon we took from memory), and holes, edges of d or f bands and compounds of Pb, Bi or Po weren't tested."}, "notes": ["Masses are in electron masses, at the polar phonons' energy from each band edge, and α is the Fröhlich coupling. The model leaves out short-range forces, which can trap a carrier whatever its α.", "Here k is in the reciprocal vectors of the cell that is given.", "The remaining notes are on the crystal's structure and ground state.", "r²SCAN puts Cu's and Ag's filled d levels too high, so such a compound's gap is typically 0.6 to 1.1 eV too narrow, and can close."], "caution": "Some of these results are doubtful; see the notes after them.", "structure": {"cell": {"a": 3.67, "b": 13.746, "c": 10.032}, "sites": [["Ag", "4c", 0, 0.3298, 0.25], ["Sc", "4a", 0, 0, 0], ["Ge", "4c", 0, 0.6663, 0.25], ["S", "4c", 0, 0.0488, 0.25], ["S", "8f", 0, 0.3707, 0.0165]], "relaxed_in": "r²SCAN", "starting_structure": "a calculated one from the Open Quantum Materials Database"}, "values": {"electron_frohlich_coupling": null, "electron_polaron_binding_meV": null, "electron_polaron_mass_m_e": null, "hole_frohlich_coupling": null, "hole_polaron_binding_meV": null, "hole_polaron_mass_m_e": null, "mean_longitudinal_polar_phonon_meV": null}, "ground_state": {"method": "r²SCAN", "program": "dft", "energy_above_hull_meV_per_atom": 94, "magnetic_order": "none"}, "notes_on_the_results": {"notes": ["A vibration at Γ is imaginary, at 91i cm⁻¹, so the crystal would distort. That vibration's kinetic energy is 68% Ge, 15% Sc and 10% S.", "ε∞ is 9.94. What follows is for the undistorted crystal, and leaves out any vibration that stays imaginary with the long wave's own field. By the others, 1/ε∞ − 1/ε₀, as a mean over directions, is 0.0539. The longitudinal polar modes that screen most lie between 12 and 45 meV. One mean stands for them only roughly. Of all this, only ε∞ counts as a value.", "Electrons, at the zone-boundary point k = (0, 1, 0): the conductivity mass is 0.52, and α uses ⟨√m⟩² = 0.65. Summed over the polar modes, α is 0.92, and with a mean phonon of 30 meV the length √(ħ/2mω) is 13.9 Å. The polaron is bound by 28.3 meV, and its mass is 0.65. With the band's anisotropy, the coupling is taken to add to the polaron's mass as α = 1.22 would in a round band. By direction and band, the masses run from about 0.26 to 2.9 or more, so one mass stands for them only roughly. None of these numbers for the electrons counts as a value, since the crystal would distort.", "Holes, at Γ: the conductivity mass is 0.49, and α uses ⟨√m⟩² = 0.63. Summed over the polar modes, α is 1.00, and with a mean phonon of 30 meV the length √(ħ/2mω) is 14.4 Å. The polaron is bound by 30.0 meV, and its mass is 0.61. With the band's anisotropy, the coupling is taken to add to the polaron's mass as α = 1.26 would in a round band. By direction and band, the masses run from about 0.21 to 2.2 or more, so one mass stands for them only roughly. None of these numbers for the holes counts as a value, since the crystal would distort.", "With so narrow a calculated gap, ε∞ and a light band's mass can be far off, and the polarons' values with them."]}, "run_times": {"this_property": ["r²SCAN DFPT Γ-point phonons, permittivity and Born charges with their ground state (12 atoms, 120 k-points, further k-points of its own for the field's response): 1.8 min on 16 vCPUs (Intel Xeon).", "r²SCAN single point with band energies, 2 runs (12 atoms, 48 k-points, bands at 56 k-points): 21 to 26 s each on 4 vCPUs (Intel Xeon).", "Together these used 31 vCPU-minutes."]}}